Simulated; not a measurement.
{"formula": "Ti8ON4", "space_group": "P-4m2", "property": "relaxed structure and formation energy", "method": {"name": "r²SCAN", "program": "dft", "known_error": "On compounds other than oxides and halides in our tests, it missed measured formation enthalpies by 0.06 eV per atom and volumes by 1.6% on average. Its competing phases and elements may have used any of our builds. Put on one zero, their energies agreed within 0.13 meV per atom in nine of ten, but about one magnetic run in fifty ended in another state."}, "notes": ["A learned potential took the relaxation's first steps, and DFT finished it. No distortion of lower symmetry was looked for, except any that an order of spins or orbitals brings, so the crystal may be unstable against one.", "The hull is built from a list of measured and predicted phases of these elements, in the same method. Most of those were relaxed by a learned potential and then loosely by DFT, which in a few left the potential's cell as it was.", "In our tests the cohesive energies of 22 transition metals missed by 0.4 eV per atom on average, and a compound carries its elements' errors in proportion.", "The states at the Fermi level are averaged over about 0.1 eV.", "A label such as Ti1 counts that element's sites, in the structure's order.", "The formation energy is relative to ω-Ti (lower in r²SCAN than its usual form), O₂ molecules and N₂ molecules.", "Our list of phases has no other structure of this formula, so none was compared."], "values": {"formation_energy_eV_per_atom": -1.696, "energy_above_hull_meV_per_atom": 53, "cohesive_energy_eV_per_atom": 6.27, "band_gap_eV": 0.0, "states_at_fermi_level_per_eV_per_atom": 0.6, "unenhanced_sommerfeld_coefficient_mJ_per_K2_per_mol_of_atoms": 1.41, "density_g_per_cm3": 5.05, "volume_Å3_per_atom": 11.51, "magnetic_order": "none", "dimensions_of_bonding": 3, "is_polar": false, "nearest_neighbours_Å": {"Ti–N": 2.0, "Ti–O": 2.1}, "neighbours": {"Ti1": "3 N (2 at 2.10 and 1 at 2.13 Å), 1 O at 2.13 Å and 12 Ti at 2.89 to 3.09 Å", "Ti2": "3 N (1 at 2.07 and 2 at 2.10 Å) and 12 Ti at 2.85 to 3.10 Å", "Ti3": "1 N at 2.02 Å, 2 O at 2.10 Å and 12 Ti at 2.91 to 3.10 Å", "Ti4": "5 N (1 at 2.00 and 4 at 2.10 Å) and 12 Ti at 2.85 to 3.09 Å", "O": "6 Ti (4 at 2.10 and 2 at 2.13 Å)", "N1 and N2": "6 Ti at 2.07 to 2.13 Å", "N3": "6 Ti (1 at 2.00, 1 at 2.02 and 4 at 2.10 Å)"}, "lowest_mixture_of_other_formulas": [{"formula": "Ti2N", "space_group": "P4_2/mnm", "share_of_atoms": 0.635, "formation_energy_eV_per_atom": -1.458, "structure_is_from": "the Materials Project"}, {"formula": "Ti6N5", "space_group": "C2/m", "share_of_atoms": 0.211, "formation_energy_eV_per_atom": -1.854, "structure_is_from": "Alexandria"}, {"formula": "TiO", "space_group": "P-62m", "share_of_atoms": 0.154, "formation_energy_eV_per_atom": -2.804, "structure_is_from": "the Materials Project"}], "energy_above_that_mixture_meV_per_atom": 53}, "structure": {"cell": {"a": 4.19, "c": 8.52}, "sites": [["Ti", "2e", 0, 0, 0.2495], ["Ti", "2f", 0.5, 0.5, 0.2566], ["Ti", "2g", 0, 0.5, 0.0122], ["Ti", "2g", 0, 0.5, 0.484], ["O", "1a", 0, 0, 0], ["N", "1c", 0.5, 0.5, 0.5], ["N", "1d", 0, 0, 0.5], ["N", "2g", 0, 0.5, 0.2497]], "relaxed_in": "r²SCAN", "before_relaxation": {"source": "a calculated one, made by putting other elements into a structure from the Materials Project or the Crystallography Open Database and relaxing it with the learned potential PET-OMat", "space_group": "P-4m2", "cell": {"a": 4.21, "c": 8.554}, "sites": [["Ti", "2e", 0, 0, 0.2512], ["Ti", "2f", 0.5, 0.5, 0.2566], ["Ti", "2g", 0, 0.5, 0.0109], ["Ti", "2g", 0, 0.5, 0.4839], ["O", "1a", 0, 0, 0], ["N", "1c", 0.5, 0.5, 0.5], ["N", "1d", 0, 0, 0.5], ["N", "2g", 0, 0.5, 0.248]]}}, "notes_on_the_results": {"notes": ["Through its 0 to 2 O and 1 to 5 N, each Ti shares edges with 2 to 8 Ti, and corners with 9 to 12 Ti (Ti–N/O–Ti 90 to 180°).", "No lower state came from starting with parallel or opposed spins. The first, coarse run had moments, which died in the relaxation."]}, "run_times": {"relaxation_and_ground_state": ["The learned potential PET-MAD, first guess at the structure, which DFT may not use (13 atoms): 13 s on 4 vCPUs (AMD EPYC).", "r²SCAN single point, 12 runs (13 atoms): from 11 s (64 k-points, spin-polarised) to 46 s (216 k-points, spin-polarised, light settings) on 4 vCPUs (AMD EPYC), summing to 4.9 min.", "r²SCAN single point (26 atoms, 108 k-points, spin-polarised, light settings): 33 s on 16 vCPUs (AMD EPYC).", "r²SCAN relaxation, 2 runs (13 atoms, 294 k-points, spin-polarised, 5 steps): 19 to 21 s each on 16 vCPUs (AMD EPYC).", "r²SCAN single point with band energies (13 atoms, 294 k-points, bands at 158 k-points): 13 s on 16 vCPUs (AMD EPYC).", "Together these used 43 vCPU-minutes."]}}